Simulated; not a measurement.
{"formula": "SrScZrPt2", "space_group": "I-4m2", "property": "Bader charges", "method": {"name": "r²SCAN, with Bader's analysis of the density", "program": "our DFT code", "known_error": "In our tests on over 100 crystals, our DFT code's and VASP's mean charges of an element differed by 0.01 e in the median, and by about 0.3 e at most, in perchlorates, where our DFT code's match a calculation with all the electrons."}, "notes": ["A Bader charge is not an oxidation state: in a salt it's usually smaller, and in an alloy it also counts how the atoms share the space.", "Our own script averages the atoms' charges, and gives any maximum of the density on a bond between two like atoms of a non-metal or metalloid to those atoms.", "Electrons between the atoms, as in an electride, count as an atom's unless the density has a maximum there.", "The values leave out spin–orbit coupling."], "structure": {"cell": {"a": 4.609, "c": 11.085}, "sites": [["Sr", "2a", 0, 0, 0], ["Sc", "2c", 0, 0.5, 0.25], ["Zr", "2d", 0, 0.5, 0.75], ["Pt", "4e", 0, 0, 0.3792]], "relaxed_in": "r²SCAN", "starting_structure": "a calculated one from the Alexandria database"}, "values": {"mean_charges_e": {"Sr": 1.35, "Sc": 1.5, "Zr": 1.43, "Pt": -2.14}, "mean_basin_volumes_Å3": {"Sr": 19.8, "Sc": 12.1, "Zr": 16.9, "Pt": 34.5}}, "ground_state": {"method": "r²SCAN", "program": "our DFT code", "energy_above_hull_meV_per_atom": 47, "magnetic_order": "none"}, "run_times": {"this_property": ["Our DFT code, r²SCAN single point with Bader charges (5 atoms, 864 k-points): 23 s on 4 vCPUs (AMD EPYC)."]}}